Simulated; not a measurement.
{"formula": "LuTaO4", "space_group": "C2/c", "property": "point defect", "of": {"defect": "Cl on O's site", "site": ["O", "8f", 0.1612, 0.2887, 0.6608]}, "method": {"name": "HSE06 supercell at one k-point, with the atoms held where r²SCAN left them after a search in PBEsol, and corrected for its size", "program": "VASP 6.6.1, with our DFT code for the band gap and the permittivities, and pydefect 0.10.1 for the correction", "known_error": "Twenty donors' levels were 0.13 eV from measured ones on average, but the eight deeper than 0.1 eV were 0.3 off and the worst 1.2."}, "notes": ["Only the nearest neighbours are listed, so longer bonds may be left out.", "In such a compound of Ta, HSE06's gap may be too wide as well as too narrow, and the levels' depths err with it.", "The remaining notes are on the crystal's structure and ground state.", "In a wide-gap oxide of Ti, V, Nb, Ta, Mo or W, the gap in r²SCAN is typically 0 to 15% below the measured edge of absorption, by our tests."], "caution": "Some of these results are doubtful; see the notes after them.", "values": {"host_band_gap_eV": 5.72, "stable_charges": [1, -1], "further_charges_may_be_stable": true, "transition_levels": [{"charges": "+1/-1", "above_valence_band_eV": 4.48, "below_conduction_band_eV": 1.24}]}, "structure": {"cell": {"a": 6.918, "b": 10.831, "c": 5.025, "beta": 131.04}, "sites": [["Lu", "4e", 0, 0.1314, 0.25], ["Ta", "4e", 0, 0.6033, 0.25], ["O", "8f", 0.1612, 0.2887, 0.6608], ["O", "8f", 0.246, 0.4684, 0.2173]], "relaxed_in": "r²SCAN", "starting_structure": "a calculated one from the Materials Project"}, "ground_state": {"method": "r²SCAN", "program": "our DFT code", "energy_above_hull_meV_per_atom": 0, "magnetic_order": "none"}, "notes_on_the_results": {"notes": ["Charges from +1 to −3 were calculated, in a supercell of 60 atoms whose images lie 9.7 Å apart. There, at one mean-value k-point, away from Γ, VASP relaxed 18 defect structures with PBEsol, and then, with r²SCAN, the best at each charge that the defect held. A relaxation stops, often at its first step in the second functional, once it is predicted to gain under 4 meV more in the first or 8 meV in the second, and that gain is counted. One that runs out of steps may have up to 50 meV left. The size correction (after Kumagai and Oba) uses a static permittivity of 14 to 29 by axis. Of two sites it is on the one that is lowest at a charge of +1, by 0.10 eV in PBEsol. Its other charges were started only there, and on another site its levels may differ.", "VASP then ran HSE06 on six of the defect's structures and on the perfect cell, with the atoms held. Those are the states that were stable in r²SCAN or might become so, and the hybrid hasn't tested any other charge. The valence-band top is the perfect cell's highest level, moved by r²SCAN's step from its k-point to the true top, and the gap of 5.7 eV is HSE06's by our DFT code. These values leave out spin–orbit coupling, which narrows the ground state's gap by 0.05 eV.", "The study in r²SCAN has these doubts. At a charge of −3, but for the move of the conduction-band bottom to HSE06's, electrons are bound hardly more deeply than in the perfect crystal, if at all, and may lie on the host. So that charge isn't counted. A charge more negative than −1 would be unusual for this defect, and isn't counted. Its last electrons may be trapped on the host's atoms beside it. By this method an electron also traps itself in the perfect crystal, by 0.64 eV, so no more than the rest of its depth binds it to the defect. Whether a charge more negative than −1 is stable isn't known, since that turns on an energy that this method can't give. The hybrid ran only on its structures, so a level beside a charge of −2 and −3 isn't settled here either.", "As the Fermi level rises through the gap, the defect's charge seems to go from +1 to −1, then −2, then −3. (+1/−1) lies 4.48 eV above the valence-band top and 1.24 eV below the conduction-band bottom. It takes more than one electron at once, but there the charge 0 lies 0.03 eV higher, so near that a negative U isn't shown. (−1/−2) isn't settled, and came out 5.09 eV above the valence-band top and 0.63 eV below the conduction-band bottom. (−2/−3) isn't settled, and came out 5.48 eV above the valence-band top and 0.24 eV below the conduction-band bottom.", "Counting from the valence-band top, the study from r²SCAN's energies, in the same gap, has (+1/0) at 4.23 eV; (0/−1) unsettled at 4.73 eV; (−1/−2) at 4.99 eV; (−2/−3) at 5.39 eV. That study's energy at a charge of 0 isn't plain r²SCAN's, whose self-interaction tends to spread a carrier. The trapped electron's energy is taken from its orbital, as calculated in the same structure without that carrier. Not all of that study's levels are settled.", "At a charge of +1, it has 1 Ta at 2.34 Å, 2 Lu at 2.52 to 2.55 Å and 7 O at 2.72 to 2.82 Å, where O had 1 Ta at 1.86 Å, 2 Lu at 2.25 to 2.32 Å and 7 O at 2.67 to 2.90 Å. At a charge of −1, it has 2 Ta at 2.42 to 2.91 Å, 2 Lu at 2.55 to 2.58 Å and 7 O at 2.76 to 2.88 Å, where O had 2 Ta at 1.86 to 3.03 Å, 2 Lu at 2.25 to 2.32 Å and 7 O at 2.67 to 2.90 Å. At a charge of −2, with one unpaired electron and 74% of the atoms' spin on two Ta, it has 2 Ta at 2.42 to 2.90 Å, 2 Lu at 2.55 to 2.59 Å and 7 O at 2.76 to 2.87 Å, where O had 2 Ta at 1.86 to 3.03 Å, 2 Lu at 2.25 to 2.32 Å and 7 O at 2.67 to 2.90 Å. At a charge of −3, it has 2 Ta at 2.43 to 2.91 Å, 2 Lu at 2.55 to 2.59 Å and 7 O at 2.78 to 2.88 Å, where O had 2 Ta at 1.86 to 3.03 Å, 2 Lu at 2.25 to 2.32 Å and 7 O at 2.67 to 2.90 Å.", "With self-interaction taken out, the study in r²SCAN traps an electron 1.49 eV from the conduction-band bottom, at a charge of 0. Methods can differ by half an eV or more on such a carrier, even on one structure.", "That near the conduction-band bottom, and at so high a charge, (−2/−3) may not lie in the gap at all, given the error of the correction for the cell's size.", "Another form of this crystal is 3 meV per atom lower, so this one may be unstable to a distortion that this supercell can't hold."]}, "run_times": {"this_property": ["Our DFT code, r²SCAN single point (12 atoms, 75 k-points): 8 s on 4 vCPUs (AMD EPYC).", "Our DFT code, HSE06 single point with band energies (12 atoms, 45 k-points, bands at 4 k-points): 45 s on 16 vCPUs (AMD EPYC).", "Our DFT code, r²SCAN single point with band energies (12 atoms, 147 k-points, bands at 4 k-points): 12 s on 4 vCPUs (AMD EPYC).", "Our DFT code, r²SCAN DFPT Γ-point phonons, permittivity and Born charges with their ground state (12 atoms, 75 k-points, further k-points of its own for the field's response): 20 s on 16 vCPUs (AMD EPYC).", "pydefect, finite-size charge corrections, 26 runs: 2 to 3 s each on 4 vCPUs (AMD EPYC), summing to 71 s.", "Its runs, timed or not, include those on the perfect crystal, and the semilocal search for the defect's structures."]}}